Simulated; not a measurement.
{"formula": "Ba2YHfO6", "space_group": "Fm-3m", "property": "optical response and colour of a metal", "method": {"name": "r²SCAN", "program": "dft", "known_error": "In our tests on 21 metals, its reflectance near 633 nm missed the measured one by 4 percentage points in the median, but by 19 to 28 in copper, TiN and AuAl₂, and in an earlier test by 38 in VN."}, "notes": ["The spectrum is that of independent particles, without local fields or spin–orbit coupling. The free electrons' damping isn't calculated, but taken as 0.1 eV. The transitions between bands are smeared by 0.1 eV, and their lifetimes, which would smooth peaks and dips, are left out.", "A reflectance is a flat surface's at normal incidence, and the colour is that of its mirror reflection in daylight. They and ε are means over polarisations. The film is free-standing and has that mean ε, and the sunlight is AM1.5G. The sphere is far smaller than the wavelength, and a value for a range is a mean over photon energy.", "These are the figures of the magnetic order that is given, and can change much with that order. The plasma energy and colour can be far off if the moments are false.", "The lowest plasmon is taken as the first energy at which ε₁ rises through zero with an ε₂ under 2, or under 5 if that zero is sharp. The strongest peak of energy loss can lie far higher.", "The remaining notes are on the crystal's structure and ground state.", "r²SCAN can give a metal moments that are too large, or that the real one lacks, and can choose the wrong order."], "caution": "The crystal's structure or ground state is in some doubt; see the notes after the results.", "structure": {"cell": {"a": 8.597}, "sites": [["Ba", "8c", 0.25, 0.25, 0.25], ["Y", "4a", 0, 0, 0], ["Hf", "4b", 0.5, 0.5, 0.5], ["O", "24e", 0.2589, 0, 0]], "relaxed_in": "r²SCAN", "starting_structure": "a calculated one from the Alexandria database"}, "values": {"unscreened_plasma_energy_of_free_electrons_eV": 1.92, "lowest_plasmon_eV": 1.09, "interband_onset_eV": null, "width_of_clear_window_above_plasmon_eV": 4.64, "reflectance_percent": {"450 nm": 9, "550 nm": 7, "633 nm": 6, "650 nm": 6}, "permittivity_at_633_nm": {"ε1": 2.7, "ε2": 0.11}, "interband_ε2": {"0.5 eV": 1.9, "0.75 eV": 0.63, "1 eV": 0.21, "1.25 eV": 0.45, "1.5 eV": 0.46, "2 eV": 0.11, "3 eV": 0.07, "5 eV": 0.0}, "colour_CIELAB": {"L*": 32, "a*": 1, "b*": -5, "C*": 5}, "sunlight_absorbed_by_an_opaque_piece_percent": 83, "daylight_through_a_10_nm_film_percent": 96, "absorption_of_a_small_sphere_in_water_um2_per_um3": {"400 to 700 nm": 0.93, "700 to 1350 nm": 4.6}, "mean_interband_ε2_from_800_to_2500_nm": 0.55}, "ground_state": {"method": "r²SCAN", "program": "dft", "energy_above_hull_meV_per_atom": 88, "magnetic_order": "ferromagnetic"}, "notes_on_the_results": {"notes": ["With the transitions between bands, the lowest plasmon lies at 1.09 eV, where the mean ε₁ rises through zero and ε₂, with the free electrons' part, is 0.43.", "Up to 8 eV, the mean ε₂ of the transitions between bands has local peaks of 0.45 at 1.4 eV, 0.34 at 2.2 eV and 6.7 at 7.3 eV. It is already over 1 at 0.3 eV, the lowest energy that is looked at, so no onset is given. But it falls under 1 higher up. Counting only energies below 5 eV, it stays there longest from 0.61 eV, and that stretch ends at 5.73 eV. It stays under 1 from the plasmon up to 5.73 eV, which is a clear window of 4.64 eV.", "Between 0.5 and 5 eV, a small sphere of it in water absorbs with its most prominent peak at 0.81 eV, where its cross-section for each volume is 69 μm² per μm³ and ε is −3.4 + 1.2i. The sphere's plasmon needs ε₁ near −3.5 and a small ε₂.", "The remaining notes are on the crystal's structure and ground state.", "The crystal's carriers and moments are those of holes in its anions' p bands. A functional without exact exchange spreads such holes too far, and so can a hybrid on the same symmetric structure. A real crystal would probably trap them, on single anions or in bonds between two, and not be a magnetic metal."]}, "run_times": {"this_property": ["r²SCAN single point with independent-particle optics (10 atoms, 8×8×8 k-mesh, 116 bands, k·p interpolation between the k-points, spin-polarised): 84 s on 4 vCPUs (AMD EPYC)."]}}